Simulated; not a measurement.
{"formula": "Al4B6O15", "space_group": "R3", "property": "point defect", "of": {"defect": "Be on B's site", "site": ["B", "9b", 0.185, 0.0422, 0.3136]}, "method": {"name": "r²SCAN supercell at one k-point, searched from several starting structures in PBEsol, corrected for its size, and set against HSE06's band edges", "program": "VASP 6.6.1, with our DFT code for the band edges and the permittivity, and pydefect 0.10.1 for the correction", "known_error": "Twenty-four acceptors' levels were 0.26 eV from measured ones on average, and mostly too deep, and localised holes were up to 0.8 eV too deep; formation energies were 0.5 eV off for Schottky and Frenkel pairs, nearly all in halides, and a like calculation of neutral oxygen vacancies was 0.8 eV off."}, "notes": ["Charges from +1 to −1 were calculated, in a supercell of 100 atoms whose images lie 10.9 Å apart. There, at one mean-value k-point, away from Γ, VASP relaxed eleven defect structures with PBEsol, and then, with r²SCAN, the best at each charge that the defect held. A relaxation stops, often at its first step in the second functional, once it is predicted to gain under 4 meV more in the first or 8 meV in the second, and that gain is counted. One that runs out of steps may have up to 50 meV left. The size correction (after Kumagai and Oba) uses a static permittivity of 5.2 to 6.0 by axis. Of two sites it is on the one that is lowest at a charge of −1, by 0.28 eV in PBEsol. Its other charges were started only there, and on another site its levels may differ.", "The remaining notes are on the crystal's structure and ground state.", "The gap in r²SCAN is typically 20 to 30% too narrow, by our tests."], "caution": "Some of these results are doubtful; see the notes after them.", "structure": {"cell": {"a": 11.44, "c": 6.48}, "sites": [["Al", "3a", 0, 0, 0], ["Al", "9b", 0.0243, 0.7675, 0.0578], ["B", "9b", 0.185, 0.0422, 0.3136], ["B", "9b", 0.1968, 0.1356, 0.6579], ["O", "9b", 0.0578, 0.155, 0.1805], ["O", "9b", 0.0702, 0.6844, 0.2594], ["O", "9b", 0.1549, 0.1176, 0.8594], ["O", "9b", 0.1622, 0.0274, 0.5254], ["O", "9b", 0.1748, 0.7979, 0.8999]], "relaxed_in": "r²SCAN", "starting_structure": "a calculated one from the Materials Project"}, "values": {"host_band_gap_eV": 7.76, "stable_charges": [0, -1], "further_charges_may_be_stable": true, "transition_levels": [{"charges": "0/-1", "above_valence_band_eV": 2.47, "below_conduction_band_eV": 5.29, "kind": "hole localised at the defect"}], "formation_energy_with_fermi_level_at_valence_band_top_eV": {"0": 1.8, "-1": 4.27}, "formation_energy_with_fermi_level_in_mid_gap_eV": 0.39, "growth_for_these_energies": {"favours_the_defect": "most", "chemical_potentials_from_elements_at_0_K_eV": {"Be": -4.99, "B": -4.77}, "in_equilibrium_with": ["O₂ gas at 1000 K and 1 bar", "solid Al₈O₅(BO₄)(BO₃)₃", "solid BeB₂O₄ from our own calculations"]}, "unpaired_electrons": {"0": 1, "-1": 0}, "capture_of_a_carrier": {"charge_before": 0, "captures": "electron", "zero_phonon_line_eV": 5.29, "relaxation_energy_eV": 1.42, "mean_phonon_energy_meV": 95, "huang_rhys_factor": 14.9, "classical_barrier_to_nonradiative_capture_eV": 2.64, "emission_peak_if_radiative_eV": 3.87, "emission_width_at_300_K_eV": 0.89}}, "ground_state": {"method": "r²SCAN", "program": "our DFT code", "energy_above_hull_meV_per_atom": 0, "magnetic_order": "none"}, "notes_on_the_results": {"notes": ["Aligned by the mean electrostatic potential, HSE06's valence-band top lies 0.90 eV below r²SCAN's, and its conduction-band bottom 0.27 eV above r²SCAN's, whose gap is 6.59 eV with the supercell's settings. Unless it is said below, a deep level stays put while those edges move, so its depth changes by that edge's shift.", "At the level (0/−1) the hole is localised on a single O (one with 2 Al and 1 Be neighbours). Its energy is taken from the orbital that it empties, in the distorted cell with that orbital filled, since r²SCAN would spread it out, and moves with the valence-band top from r²SCAN to HSE06. It isn't known whether the defect can turn positive, since no starting structure put a second hole into the first one's distortion.", "At a charge of −1, it has 3 O at 1.53 Å, where B had 3 O at 1.38 Å. At a charge of 0 the defect has the localised hole. 82% of its orbital is on one O. The O's bond to Be, of 1.52 Å, lengthens by 0.10 Å, and its 2 bonds to Al, of 1.80 to 1.83 Å, lengthen by 0.11 Å.", "At a charge of 0 the defect can capture an electron from the conduction-band bottom, which frees 5.29 eV. The atoms then move, by 1.5 amu^½ Å in mass-weighted distance, and give 1.42 eV to phonons, so the emission peaks at 3.87 eV. Of that relaxation, 0.41 eV is the correction for the cell's size, mostly for the ions' polarisation beyond it. The motion and its forces are only those within the cell. By the forces that set off that motion, the phonons' mean energy is 95 meV, and so the Huang–Rhys factor is 15. That makes the band 0.87 eV wide at half its height in the cold, and 0.89 eV at 300 K. The two states' parabolas cross 2.6 eV up, which is the classical barrier to capture without light. Any error in HSE06's gap passes into these energies. Stiff modes rule the phonons' mean energy, so the Huang–Rhys factor is a lower bound. The electron is taken from its band's edge, though by this method it first traps itself in this crystal, by 1.02 eV, which would lower the zero-phonon line by as much. In our tests in GaN, this method's emission peaks were 0.15 to 0.9 eV too low.", "By this method a hole also traps itself in the perfect crystal, by 0.89 eV, so no more than the rest of its depth binds it to the defect.", "With the Fermi level at the valence-band top, the formation energy is 2.89 eV at a charge of +1. By these runs that charge is never stable, and in a larger cell the defect may not keep it.", "O₂ is taken as no richer than at 1000 K and 1 bar, and all else is at 0 K. With the Fermi level less than 3.50 eV below the conduction-band bottom its energy is below zero, so it would form until it had pushed the Fermi level back.", "Only the nearest neighbours are listed, so longer bonds may be left out. HSE06 often makes so wide a gap too narrow, by a few tenths of an eV or, in the widest, by over 2 eV, so levels may lie further from one edge or both than is given, and one just inside the true gap may be missed. The edges' error also passes into the formation energies of charged states, and of those with a shallow or localised carrier."]}, "run_times": {"this_property": ["Our DFT code, r²SCAN single point (25 atoms, 54 k-points): 15 s on 4 vCPUs (AMD EPYC).", "Our DFT code, HSE06 single point (25 atoms, 3×3×3 k-mesh): 25 s on 16 vCPUs (AMD EPYC).", "Our DFT code, r²SCAN single point with band energies (25 atoms, 80 k-points, bands at 4 k-points): 16 s on 4 vCPUs (AMD EPYC).", "Our DFT code, r²SCAN DFPT Γ-point phonons, permittivity and Born charges with their ground state (25 atoms, 54 k-points, further k-points of its own for the field's response): 46 s on 16 vCPUs (AMD EPYC).", "pydefect, finite-size charge corrections, 19 runs: 2 to 4 s each on 4 vCPUs, summing to 47 s.", "Its runs, timed or not, include those on the perfect crystal, and any on an element, but not those behind its hull of competing phases."]}}